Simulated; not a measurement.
{"formula": "GdCo4B", "space_group": "P6/mmm", "property": "Bader charges", "method": {"name": "r²SCAN, with Bader's analysis of the density", "program": "our DFT code", "known_error": "In our tests on over 100 crystals, our DFT code's and VASP's mean charges of an element differed by 0.01 e in the median, and by about 0.3 e at most, in perchlorates, where our DFT code's match a calculation with all the electrons."}, "notes": ["A Bader charge is not an oxidation state: in a salt it's usually smaller, and in an alloy it also counts how the atoms share the space.", "Our own script averages the atoms' charges, and gives any maximum of the density on a bond between two like atoms of a non-metal or metalloid to those atoms.", "Electrons between the atoms, as in an electride, count as an atom's unless the density has a maximum there.", "The remaining notes are on the crystal's structure and ground state.", "r²SCAN puts the magnetic metals Cr, Fe and Co too low in energy beside many of their compounds, so one that has been made can seem unstable, most of all where that element is among its competing phases.", "r²SCAN can give a metal moments that are too large, or that the real one lacks, and can choose the wrong order."], "caution": "The crystal's structure or ground state is in some doubt; see the notes after the results.", "structure": {"cell": {"a": 5.047, "c": 6.766}, "sites": [["Gd", "1a", 0, 0, 0], ["Gd", "1b", 0, 0, 0.5], ["Co", "2c", "1/3", "2/3", 0], ["Co", "6i", 0.5, 0, 0.286], ["B", "2d", "1/3", "2/3", 0.5]], "relaxed_in": "r²SCAN", "starting_structure": "a calculated one from the Materials Project"}, "values": {"mean_charges_e": {"Gd": 1.48, "Co": -0.24, "B": -0.52}, "mean_basin_volumes_Å3": {"Gd": 15.8, "Co": 12.6, "B": 8.4}}, "ground_state": {"method": "r²SCAN", "program": "our DFT code", "energy_above_hull_meV_per_atom": 44, "magnetic_order": "ferrimagnetic"}, "notes_on_the_results": {"notes": ["The remaining notes are on the crystal's structure and ground state.", "In its magnetic order, a distortion strains the crystal by up to 1.3% and shifts atoms by up to 0.03 Å, which is averaged out in the structure that is given."]}, "run_times": {"this_property": ["Our DFT code, r²SCAN single point with Bader charges (12 atoms, 576 k-points, spin-polarised): 58 s on 16 vCPUs (AMD EPYC)."]}}